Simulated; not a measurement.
{"material": "Hf0.5Zr0.5O2 with Lu on 3.12% of the cation sites and Ta on 3.12% of the cation sites, stress-free", "wanted": "its permittivity, stiffness and piezoelectric constants", "series": ["Hf0.5Zr0.5O2 with 1 X on cation sites and 1 Ta on cation sites, in a cell of 32 formula units, stress-free: the element X changes", "Fluorite oxides with 1 Lu on cation sites and 1 Ta on cation sites, in a cell of 32 formula units, stress-free: the host changes", "Hf0.5Zr0.5O2 with n Lu on cation sites and n Ta on cation sites, in a cell of 32 formula units, stress-free: the number n changes"], "method": "Plane-wave PAW DFT in our DFT code, at 0 K, in a neutral periodic cell of 32 formula units, Hf15Zr15LuTaO64, with a smooth cutoff centred at 570 eV (510 in HSE06). Structures were searched with the learned potential PET-MAD, and relaxed on the forces of r²SCAN+rVV10. The cations are in one fixed quasi-random arrangement. The search for the tetragonal phase leans against forms in which Hf and Zr lose their eighth bond, so such a form can lie lower. The cell's edges are relaxed and its angles held, but for the monoclinic one. Values in r²SCAN, PBEsol, LDA and HSE06 are each relaxed again in that functional, on its own lattice. Gaps are between the last filled and the first empty level on four k-points that include Γ, after a search for lower electronic states. Optical permittivities and Born charges are by perturbation theory, on k-points that our DFT code refines. The ions' harmonic response, the stiffness and the Berry phases are by finite differences on the k-point (¼, ¼, ¼), and in HSE06 on those four points.", "definitions": "Permittivities are relative and at fixed strain, stiffnesses are at fixed field, and piezoelectric constants are the proper ones. All are those of one domain, with no part from moving walls, hopping defects or a change of phase. Axes 1, 2 and 3 are x, y and z, which lie along or near each cell's a, b and c. In the polar phase a is the long axis, and c points along the polarisation as counted from the fluorite structure. The tetragonal phase has a cell like the fluorite's, and its fourfold axis is that of its largest shift, which is usually a. d33f is along c, with the plane across it clamped. A mean is a third of the trace. The effective polar frequency is that at which one vibration with all the Born charges' strength would give the ions' part of the permittivity. The shifts are means along axis 3, for a field or a strain along it, and linearity is tested only there. Coordinations are Hoppe's effective ones.", "known_errors": ["Mean errors of r²SCAN+rVV10 against measurements at room temperature, with marks that were set beforehand: monoclinic and polar fluorites' static permittivity, 17% on 4 values (mark 25%); bulk yttria-stabilised zirconia's static permittivity, 21% on 4 values (mark 20%) and 44% on 1 change with doping, which misses; doped tetragonal and cubic films' static permittivity, 41% on 6 values (mark 25%), which misses; yttria-stabilised zirconia's optical permittivity, 9% on 1 value (mark 10%).", "For HfO2 and its alloys alone, the sizes were off by these amounts: static permittivity −31 to +145% (8 values).", "For ZrO2 and its alloys alone, the sizes were off by these amounts: static permittivity −11 to +27% (6 values); optical permittivity +9% (1 value).", "Laboratories differ by up to about half on these permittivities. Stiffnesses, piezoelectric constants, strained films and uncompensated vacancies weren't checked against measurements.", "Against denser k-meshes, in one or two doped cells, the semilocal permittivities, stiffnesses and e33 moved by 0.2% at most, and the shears' e by under 2%, but the one k-point splits tetragonal HfO2's two equal principal values by up to 6%.", "In 16 polar cells VASP, along our DFT code's patterns of shifts, differed on average by 2.9% in the ions' part of ε33, 3.7% in e33 and 0.6% in C33.", "In 3 doped hafnias, the standard deviation between two or three quasi-random arrangements was 0 to 2% in the monoclinic phase's mean static permittivity, 1 to 5% in the polar one's, 18 to 39% in the tetragonal one's and 7 to 43% in e33.", "In 5 doped zirconias, the standard deviation between two or three quasi-random arrangements was 0 to 1% in the monoclinic phase's mean static permittivity, 1 to 10% in the polar one's, 2 to 7% in the tetragonal one's and 3 to 32% in e33."], "doubts": ["Some of these results are doubtful; see the notes after them."], "phases": {"polar orthorhombic (Pca2₁)": {"mean_static_permittivity": {"r²SCAN+rVV10": 23.0, "r²SCAN": 23.8, "PBEsol": 24.4, "LDA": 22.8, "HSE06": 22.9}, "static_permittivity_11_22_33": {"r²SCAN+rVV10": [20.2, 25.0, 23.8], "r²SCAN": [20.7, 26.0, 24.7], "PBEsol": [21.5, 26.9, 24.7], "LDA": [20.3, 25.2, 23.1], "HSE06": [19.9, 24.8, 23.9]}, "mean_optical_permittivity": {"r²SCAN+rVV10": 4.91, "r²SCAN": 4.88, "PBEsol": 5.34, "LDA": 5.34, "HSE06": 4.56}, "e33_C_per_m2": {"r²SCAN+rVV10": -1.52, "r²SCAN": -1.39, "PBEsol": -1.43, "LDA": -1.6, "HSE06": -1.36}, "e31_C_per_m2": {"r²SCAN+rVV10": -1.7, "r²SCAN": -2.0, "PBEsol": -1.63, "LDA": -1.3, "HSE06": -2.05}, "e32_C_per_m2": {"r²SCAN+rVV10": -1.64, "r²SCAN": -1.66, "PBEsol": -1.57, "LDA": -1.51, "HSE06": -1.59}, "e15_C_per_m2": {"r²SCAN+rVV10": -0.25, "r²SCAN": -0.32, "PBEsol": -0.25, "LDA": -0.18, "HSE06": -0.33}, "e24_C_per_m2": {"r²SCAN+rVV10": 0.68, "r²SCAN": 0.68, "PBEsol": 0.73, "LDA": 0.74, "HSE06": 0.59}, "d33_pm_per_V": {"r²SCAN+rVV10": -2.4, "r²SCAN": -1.7, "PBEsol": -2.2, "LDA": -3.0, "HSE06": -1.7}, "d31_pm_per_V": {"r²SCAN+rVV10": -2.8, "r²SCAN": -4.2, "PBEsol": -2.8, "LDA": -1.3, "HSE06": -4.6}, "d32_pm_per_V": {"r²SCAN+rVV10": -2.3, "r²SCAN": -2.1, "PBEsol": -2.3, "LDA": -2.2, "HSE06": -1.8}, "d15_pm_per_V": {"r²SCAN+rVV10": -2.7, "r²SCAN": -3.7, "PBEsol": -2.9, "LDA": -1.8, "HSE06": -3.9}, "d24_pm_per_V": {"r²SCAN+rVV10": 7.4, "r²SCAN": 7.5, "PBEsol": 8.5, "LDA": 8.2, "HSE06": 6.3}, "d33f_pm_per_V": {"r²SCAN+rVV10": -3.94, "r²SCAN": -3.56, "PBEsol": -3.86, "LDA": -4.18, "HSE06": -3.4}, "C11_C22_C33_GPa": {"r²SCAN+rVV10": [387, 401, 387], "r²SCAN": [361, 399, 390], "PBEsol": [373, 385, 372], "LDA": [412, 404, 384], "HSE06": [357, 410, 401]}, "C23_C13_C12_GPa": {"r²SCAN+rVV10": [130, 113, 150], "r²SCAN": [129, 104, 138], "PBEsol": [128, 114, 147], "LDA": [136, 131, 168], "HSE06": [131, 101, 136]}, "C44_C55_C66_GPa": {"r²SCAN+rVV10": [93, 94, 133], "r²SCAN": [91, 87, 128], "PBEsol": [86, 87, 126], "LDA": [91, 97, 137], "HSE06": [94, 86, 128]}, "Hill_bulk_and_shear_moduli_GPa": {"r²SCAN+rVV10": [218, 114], "r²SCAN": [210, 111], "PBEsol": [212, 108], "LDA": [230, 114], "HSE06": [211, 113]}, "gap_eV": {"r²SCAN+rVV10": 4.19, "r²SCAN": 4.2, "PBEsol": 3.69, "LDA": 3.68, "HSE06": 5.39}, "lattice_constants_A": {"r²SCAN+rVV10": [5.251, 5.041, 5.065], "r²SCAN": [5.268, 5.052, 5.081], "PBEsol": [5.243, 5.035, 5.058], "LDA": [5.198, 4.998, 5.016], "HSE06": [5.259, 5.047, 5.075]}, "what_explains_them_in_r²SCAN+rVV10": {"volume_per_cation_site_A3": 33.52, "density_g_per_cm3": 8.4, "by_element": {"Lu": {"coordination": 6.8, "bond_A": 2.227, "bader_charge_e": 2.22, "mean_born_charge_e": 3.92, "shift_against_O_pm_per_MV_per_cm": 0.77, "shift_against_O_pm_per_percent_of_strain": -1.4}, "Hf": {"coordination": 6.8, "bond_A": 2.133, "bader_charge_e": 2.73, "mean_born_charge_e": 5.25, "shift_against_O_pm_per_MV_per_cm": 0.75, "shift_against_O_pm_per_percent_of_strain": -1.1}, "Zr": {"coordination": 6.7, "bond_A": 2.144, "bader_charge_e": 2.69, "mean_born_charge_e": 5.33, "shift_against_O_pm_per_MV_per_cm": 0.78, "shift_against_O_pm_per_percent_of_strain": -1.11}, "Ta": {"coordination": 6.6, "bond_A": 2.046, "bader_charge_e": 3.04, "mean_born_charge_e": 6.25, "shift_against_O_pm_per_MV_per_cm": 0.68, "shift_against_O_pm_per_percent_of_strain": -1.03}, "O": {"coordination": 3.4, "bond_A": 2.135, "bader_charge_e": -1.35, "mean_born_charge_e": -2.64}}, "largest_shear_stress_that_the_held_shape_leaves_GPa": 0.2, "anions'_mean_polar_shift_A": 0.287, "effective_polar_frequency_per_cm": 308, "ions'_part_of_the_permittivity_33": {"linear": 19.0, "between fields of ±1 MV/cm": 19.0}, "with_the_ions_clamped": {"e33_C_per_m2": 0.64, "C33_GPa": 438}, "ions'_part_of_e33_C_per_m2": {"linear": -2.16, "between strains of ±0.5%": -2.17}}}, "tetragonal (P4₂/nmc)": {"mean_static_permittivity": {"r²SCAN+rVV10": 84.3, "r²SCAN": 93.8, "PBEsol": 83.4, "LDA": 51.5, "HSE06": 71.4}, "static_permittivity's_principal_values": {"r²SCAN+rVV10": [18.1, 106.6, 128.3], "r²SCAN": [18.1, 109.1, 154.3], "PBEsol": [19.3, 111.5, 119.4], "LDA": [19.6, 65.4, 69.5], "HSE06": [18.5, 92.2, 103.4]}, "mean_optical_permittivity": {"r²SCAN+rVV10": 4.93, "r²SCAN": 4.9, "PBEsol": 5.38, "LDA": 5.41, "HSE06": 4.59}, "Hill_bulk_and_shear_moduli_GPa": {"r²SCAN+rVV10": [197, 65]}, "gap_eV": {"r²SCAN+rVV10": 4.27, "r²SCAN": 4.36, "PBEsol": 3.8, "LDA": 3.68, "HSE06": 5.64}, "lattice_constants_A": {"r²SCAN+rVV10": [5.193, 5.067, 5.064], "r²SCAN": [5.221, 5.079, 5.078], "PBEsol": [5.177, 5.061, 5.057], "LDA": [5.11, 5.021, 5.018], "HSE06": [5.202, 5.071, 5.069]}, "share_of_Hf_and_Zr_with_eight_bonds_of_those_that_vacancies_allow": {"r²SCAN+rVV10": 1.0, "r²SCAN": 1.0, "PBEsol": 1.0, "LDA": 1.0, "HSE06": 1.0}, "what_explains_them_in_r²SCAN+rVV10": {"volume_per_cation_site_A3": 33.32, "density_g_per_cm3": 8.451, "by_element": {"Lu": {"coordination": 7.5, "bond_A": 2.263, "bader_charge_e": 2.23, "mean_born_charge_e": 3.94, "shift_against_O_pm_per_MV_per_cm": 3.9}, "Hf": {"coordination": 6.6, "bond_A": 2.14, "bader_charge_e": 2.74, "mean_born_charge_e": 5.33, "shift_against_O_pm_per_MV_per_cm": 4.03}, "Zr": {"coordination": 6.7, "bond_A": 2.152, "bader_charge_e": 2.7, "mean_born_charge_e": 5.41, "shift_against_O_pm_per_MV_per_cm": 4.01}, "Ta": {"coordination": 4.5, "bond_A": 1.945, "bader_charge_e": 3.01, "mean_born_charge_e": 6.15, "shift_against_O_pm_per_MV_per_cm": 7.05}, "O": {"coordination": 3.3, "bond_A": 2.142, "bader_charge_e": -1.36, "mean_born_charge_e": -2.67}}, "anions'_mean_tetragonal_shift_along_a_b_c_A": [0.26, 0.03, 0.0], "effective_polar_frequency_per_cm": 148, "ions'_part_of_the_permittivity_33": {"linear": 101.5, "between fields of ±1 MV/cm": 101.0}}}, "monoclinic (P2₁/c)": {"mean_static_permittivity": {"r²SCAN+rVV10": 18.7, "r²SCAN": 19.0, "PBEsol": 19.6, "LDA": 18.6, "HSE06": 18.2}, "static_permittivity's_principal_values": {"r²SCAN+rVV10": [15.2, 19.6, 21.3], "r²SCAN": [15.6, 19.8, 21.6], "PBEsol": [16.0, 20.3, 22.4], "LDA": [15.1, 19.4, 21.3], "HSE06": [15.3, 18.8, 20.6]}, "mean_optical_permittivity": {"r²SCAN+rVV10": 4.75, "r²SCAN": 4.71, "PBEsol": 5.14, "LDA": 5.16, "HSE06": 4.39}, "Hill_bulk_and_shear_moduli_GPa": {"r²SCAN+rVV10": [178, 98]}, "gap_eV": {"r²SCAN+rVV10": 4.09, "r²SCAN": 4.07, "PBEsol": 3.56, "LDA": 3.56, "HSE06": 5.22}, "lattice_constants_A": {"r²SCAN+rVV10": [5.272, 5.11, 5.208], "r²SCAN": [5.312, 5.135, 5.203], "PBEsol": [5.282, 5.113, 5.194], "LDA": [5.225, 5.068, 5.162], "HSE06": [5.314, 5.141, 5.186]}, "what_explains_them_in_r²SCAN+rVV10": {"angles_deg": [90.0, 90.0, 99.2], "volume_per_cation_site_A3": 34.63, "density_g_per_cm3": 8.131, "by_element": {"Lu": {"coordination": 6.8, "bond_A": 2.219, "bader_charge_e": 2.21, "mean_born_charge_e": 3.86, "shift_against_O_pm_per_MV_per_cm": 0.46}, "Hf": {"coordination": 6.7, "bond_A": 2.128, "bader_charge_e": 2.72, "mean_born_charge_e": 5.19, "shift_against_O_pm_per_MV_per_cm": 0.53}, "Zr": {"coordination": 6.7, "bond_A": 2.14, "bader_charge_e": 2.68, "mean_born_charge_e": 5.26, "shift_against_O_pm_per_MV_per_cm": 0.54}, "Ta": {"coordination": 6.6, "bond_A": 2.045, "bader_charge_e": 3.04, "mean_born_charge_e": 6.23, "shift_against_O_pm_per_MV_per_cm": 0.56}, "O": {"coordination": 3.4, "bond_A": 2.133, "bader_charge_e": -1.35, "mean_born_charge_e": -2.61}}, "largest_shear_stress_that_the_held_shape_leaves_GPa": 0.2, "effective_polar_frequency_per_cm": 346, "ions'_part_of_the_permittivity_33": {"linear": 14.7, "between fields of ±1 MV/cm": 14.7}}}}, "changes": {"from": "Hf0.5Zr0.5O2, stress-free", "the polar phase's mean static permittivity": {"r²SCAN+rVV10": 0.1, "r²SCAN": 0.2, "PBEsol": 0.2, "LDA": 0.1, "HSE06": 0.2, "methods_agree_on_the_sign": "too close to tell"}, "the polar phase's e33, in C/m²": {"r²SCAN+rVV10": 0.0, "r²SCAN": -0.02, "PBEsol": 0.01, "LDA": 0.01, "HSE06": -0.01, "methods_agree_on_the_sign": "too close to tell"}, "the polar phase's d33 with its plane clamped, in pm/V": {"r²SCAN+rVV10": -0.06, "r²SCAN": -0.08, "PBEsol": -0.04, "LDA": -0.02, "HSE06": -0.08, "methods_agree_on_the_sign": "too close to tell"}, "the tetragonal phase's mean static permittivity": {"r²SCAN+rVV10": 24.1, "r²SCAN": 16.5, "PBEsol": 20.0, "LDA": 5.3, "HSE06": 8.5, "methods_agree_on_the_sign": "yes"}, "the monoclinic phase's mean static permittivity": {"r²SCAN+rVV10": 0.2, "r²SCAN": 0.2, "PBEsol": 0.2, "LDA": 0.1, "HSE06": 0.1, "methods_agree_on_the_sign": "too close to tell"}}, "r²SCAN+rVV10_structure_of_the_polar_phase": {"cell_A": [[10.502, 0.0, 0.0], [0.0, 10.081, 0.0], [0.0, 0.0, 10.13]], "fractional_positions": {"Lu": "0.9860 0.9916 0.9999", "Hf": "0.9832 0.9908 0.5002; 0.0152 0.7606 0.2503; 0.9842 0.4908 0.4994; 0.0170 0.2570 0.7479; 0.7337 0.7584 0.5002; 0.7340 0.2587 0.4993; 0.5146 0.7577 0.7477; 0.5157 0.7595 0.2496; 0.4834 0.4919 0.0001; 0.4832 0.4934 0.4989; 0.5164 0.2590 0.7513; 0.2658 0.9900 0.2493; 0.2341 0.7592 0.9998; 0.2329 0.7589 0.4987; 0.2329 0.2588 0.0013", "Zr": "0.0161 0.7589 0.7494; 0.9858 0.4918 0.0003; 0.0170 0.2573 0.2489; 0.7665 0.9911 0.7500; 0.7660 0.9914 0.2517; 0.7362 0.7600 0.0035; 0.7653 0.4922 0.2498; 0.7335 0.2572 0.0021; 0.4845 0.9910 0.9994; 0.4843 0.9922 0.5008; 0.5139 0.2592 0.2508; 0.2650 0.9899 0.7514; 0.2664 0.4903 0.7499; 0.2652 0.4933 0.2502; 0.2347 0.2577 0.4994", "Ta": "0.7670 0.4902 0.7505", "O": "0.8649 0.8495 0.8711; 0.8827 0.8546 0.6230; 0.8675 0.8547 0.3772; 0.8778 0.8490 0.1293; 0.9297 0.5833 0.8110; 0.8130 0.5869 0.5762; 0.9333 0.5912 0.3221; 0.8158 0.5877 0.0663; 0.8604 0.3596 0.8699; 0.8823 0.3572 0.6265; 0.8652 0.3566 0.3762; 0.8839 0.3568 0.1236; 0.9302 0.0927 0.8107; 0.8144 0.0888 0.5647; 0.9352 0.0886 0.3203; 0.8115 0.0923 0.0745; 0.6165 0.8871 0.8738; 0.6333 0.8928 0.6244; 0.6163 0.8925 0.3757; 0.6313 0.8956 0.1255; 0.6864 0.6489 0.8114; 0.5656 0.6609 0.5673; 0.6844 0.6613 0.3198; 0.5673 0.6593 0.0697; 0.6196 0.4000 0.8716; 0.6396 0.3981 0.6289; 0.6157 0.3952 0.3777; 0.6315 0.3952 0.1248; 0.6806 0.1594 0.8208; 0.5658 0.1638 0.5702; 0.6830 0.1617 0.3211; 0.5630 0.1625 0.0677; 0.3680 0.8523 0.8742; 0.3831 0.8531 0.6245; 0.3659 0.8548 0.3743; 0.3842 0.8546 0.1246; 0.4351 0.5899 0.8193; 0.3160 0.5901 0.5678; 0.4351 0.5908 0.3196; 0.3180 0.5907 0.0677; 0.3689 0.3542 0.8746; 0.3873 0.3564 0.6242; 0.3663 0.3573 0.3748; 0.3823 0.3559 0.1238; 0.4344 0.0888 0.8165; 0.3156 0.0883 0.5682; 0.4343 0.0884 0.3185; 0.3153 0.0882 0.0682; 0.1219 0.8894 0.8715; 0.1323 0.8936 0.6230; 0.1161 0.8958 0.3753; 0.1377 0.8889 0.1285; 0.1810 0.6547 0.8219; 0.0659 0.6593 0.5673; 0.1832 0.6617 0.3195; 0.0644 0.6615 0.0685; 0.1152 0.3911 0.8746; 0.1332 0.3943 0.6240; 0.1155 0.3952 0.3752; 0.1346 0.3998 0.1242; 0.1834 0.1598 0.8198; 0.0651 0.1606 0.5690; 0.1859 0.1599 0.3192; 0.0700 0.1688 0.0724"}}, "notes_on_the_results": {"doubts": ["The methods disagree widely on the tetragonal phase's mean static permittivity: from 51.5 to 93.8."]}, "run_times": ["one phase's search with PET-MAD, and its r²SCAN+rVV10 relaxations in our DFT code, 6 runs (96 atoms): 161 to 790 s each on 8 vCPUs (AMD EPYC).", "r²SCAN+rVV10 relaxations and responses to fields and strains, for 3 phases, in our DFT code (96 atoms): 3,779 s on 16 vCPUs (AMD EPYC).", "the phases relaxed again in r²SCAN, in our DFT code, with steps from PET-MAD (96 atoms): 152 s on 8 vCPUs (AMD EPYC).", "r²SCAN relaxations and responses to fields and strains, for 3 phases, in our DFT code (96 atoms): 2,088 s on 16 vCPUs (AMD EPYC).", "the phases relaxed again in PBEsol, in our DFT code, with steps from PET-MAD (96 atoms): 141 s on 8 vCPUs (AMD EPYC).", "PBEsol relaxations and responses to fields and strains, for 3 phases, in our DFT code (96 atoms): 1,243 s on 16 vCPUs (AMD EPYC).", "the phases relaxed again in LDA, in our DFT code, with steps from PET-MAD (96 atoms): 216 s on 8 vCPUs (AMD EPYC).", "LDA relaxations and responses to fields and strains, for 3 phases, in our DFT code (96 atoms): 1,105 s on 16 vCPUs (AMD EPYC).", "HSE06 relaxations and responses to fields and strains, for 3 phases, in our DFT code (96 atoms): 438 s on one H200."]}